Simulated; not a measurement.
{"formula": "La4N2Se3", "space_group": "C2/c", "property": "Seebeck coefficient against doping and temperature", "of": {"carriers": "electrons"}, "method": {"name": "Boltzmann equation at a constant relaxation time, on HSE06's bands with spin–orbit coupling, as our own script fitted them to its levels and r²SCAN's", "program": "The DFT code and BoltzTraP2 26.3.1", "known_error": "In our only tests with gaps over 1 eV in r²SCAN, on three oxides and TiCoSb, whose gaps reach 2.2 eV, it fell short of all 14 measured coefficients, typically by a third."}, "notes": ["BoltzTraP2 interpolated the bands from 358 k-points that symmetry leaves distinct, and misses further points near the edges by about 2 meV.", "Each mass is that of one parabolic band with as many electrons and the same conductivity or Seebeck coefficient.", "The values without an axis are for grains of all orientations side by side. In so low a symmetry the axes are the conductivity's principal ones, which are found anew at each doping and temperature.", "While one sign of carrier conducts, the coefficient depends on how the relaxation time changes with energy, and not on its length. The second set of values has scattering in proportion to the density of states, which in doped crystals missed measurements by more, nearly always falling short, and sometimes had the wrong sign.", "The highest power factor is sought among the dopings of 10¹⁷ to 10²¹ per cm³ that give the coefficient the carriers' own sign, and leave the Fermi level within 0.5 eV of the gap.", "Doping only moves the Fermi level in the static crystal's bands, which is crude at 10²¹ per cm³. Phonon drag and polarons are left out, and whether the crystal can be so doped or so heated isn't calculated.", "The remaining notes are on the crystal's structure and ground state.", "The gap in r²SCAN+rVV10 is typically 20 to 30% too narrow, by our tests."], "structure": {"cell": {"a": 13.347, "b": 10.342, "c": 6.57, "beta": 89.96}, "sites": [["La", "8f", 0.1255, 0.1816, 0.0295], ["La", "8f", 0.1647, 0.422, 0.5741], ["N", "8f", 0.2058, 0.3745, 0.9164], ["Se", "4e", 0, 0.4031, 0.25], ["Se", "8f", 0.1162, 0.1308, 0.5356]], "relaxed_in": "r²SCAN+rVV10", "starting_structure": "a calculated one from the Materials Project"}, "values": {"net_doping_per_cm3": [1e+18, 1e+19, 1e+20, 1e+21], "seebeck_coefficient_microvolt_per_K": {"300 K": [-561, -363, -169, -28], "600 K": [-628, -430, -233, -54], "900 K": [-664, -466, -268, -79]}, "seebeck_coefficient_with_scattering_by_density_of_states_microvolt_per_K": {"300 K": [-533, -336, -147, -23], "600 K": [-602, -404, -208, -50], "900 K": [-642, -444, -247, -72]}, "seebeck_coefficient_by_axis_microvolt_per_K": {"best conducting": {"300 K": [-558, -360, -167, -42], "600 K": [-635, -437, -242, -74], "900 K": [-679, -480, -284, -99]}, "second": {"300 K": [-562, -364, -170, -8], "600 K": [-619, -420, -221, -22], "900 K": [-644, -446, -246, -41]}, "third": {"300 K": [-571, -373, -182, -30], "600 K": [-640, -442, -245, -56], "900 K": [-674, -476, -278, -86]}}, "conductivity_over_relaxation_time_1e18_per_ohm_m_s": {"300 K": [0.03, 0.3, 2.9, 23], "600 K": [0.028, 0.28, 2.7, 21], "900 K": [0.025, 0.25, 2.5, 20]}, "conductivity_over_relaxation_time_by_axis_1e18_per_ohm_m_s": {"best conducting": {"300 K": [0.042, 0.42, 4.2, 36], "600 K": [0.039, 0.39, 3.9, 36], "900 K": [0.038, 0.38, 3.8, 35]}, "second": {"300 K": [0.04, 0.4, 4.0, 25], "600 K": [0.037, 0.37, 3.6, 22], "900 K": [0.031, 0.31, 3.0, 19]}, "third": {"300 K": [0.0066, 0.066, 0.67, 6.4], "600 K": [0.0067, 0.068, 0.68, 5.9], "900 K": [0.0065, 0.065, 0.64, 5.5]}}, "fermi_level_above_the_conduction_band_bottom_eV": {"300 K": [-0.11, -0.05, 0.03, 0.22], "600 K": [-0.27, -0.15, -0.02, 0.21], "900 K": [-0.44, -0.26, -0.07, 0.21]}, "conductivity_mass_in_electron_masses": {"300 K": [0.95, 0.95, 0.96, 1.2], "600 K": [1.0, 1.0, 1.0, 1.3], "900 K": [1.1, 1.1, 1.1, 1.4]}, "seebeck_mass_in_electron_masses": {"300 K": [1.7, 1.7, 1.6, 0.94], "600 K": [1.4, 1.4, 1.4, 0.92], "900 K": [1.2, 1.2, 1.2, 0.92]}, "highest_power_factor_over_relaxation_time_1e10_W_per_m_K2_s": {"300 K": 8.4, "600 K": 16, "900 K": 22}, "doping_at_that_power_factor_per_cm3": {"300 K": 1e+20, "600 K": 2e+20, "900 K": 3e+20}, "seebeck_coefficient_at_that_power_factor_microvolt_per_K": {"300 K": -160, "600 K": -172, "900 K": -180}, "gap_of_these_bands_eV": 2.36}, "ground_state": {"method": "r²SCAN+rVV10", "program": "dft", "energy_above_hull_meV_per_atom": 0, "magnetic_order": "none"}, "notes_on_the_results": {"notes": ["The bands are r²SCAN's, corrected by a fit to HSE06's own levels at 35 k-points. Near the edges the fit misses a point that is left out of it by about 6 meV, on average.", "The bands have a gap of 2.36 eV, against a gap of 1.90 eV in r²SCAN with spin–orbit coupling. HSE06 places f bands only roughly, so these results would be unreliable if the narrow f bands of La lay near a band edge, which this calculation doesn't tell.", "Within 0.3 eV of their bottom, the conduction bands have minima at a point near k = (0, 0.42, 0) (2 valleys). Here k is in the reciprocal axes of the conventional cell. Valleys with a barrier of under 15 meV between them count as one."]}, "run_times": {"this_property": ["r²SCAN single point (18 atoms, 24 k-points): 17 s on 4 vCPUs (AMD EPYC).", "r²SCAN single point (18 atoms, 90 k-points): 15 s on 16 vCPUs (AMD EPYC).", "r²SCAN single point with band energies, 3 runs (18 atoms, 24 k-points): from 12 s (bands at 63 k-points) to 19 s (bands at 66 k-points) on 16 vCPUs, summing to 46 s.", "r²SCAN single point with band energies (18 atoms, 24 k-points, bands at 15 k-points): 21 s on 4 vCPUs (AMD EPYC).", "r²SCAN+SOC single point with band energies, 9 runs (18 atoms, 24 k-points): from 22 s (bands at 4 k-points) to 1.7 min (bands at 61 k-points) on 16 vCPUs (AMD EPYC), summing to 10 min.", "Gaussian-process model of a hybrid's correction to the bands, 3 runs: 3 to 5 s each on 4 vCPUs (AMD EPYC), summing to 11 s.", "HSE06+SOC single point with band energies, 3 runs (18 atoms, 8 k-points, light settings): from 2.4 min (bands at 9 k-points) to 2.5 min (bands at 12 k-points) on 32 vCPUs (AMD EPYC), summing to 7.2 min.", "BoltzTraP2, band interpolation and Boltzmann transport (18 atoms, 16 bands, 358 irreducible k-points): 6 s on 4 vCPUs (AMD EPYC).", "BoltzTraP2, band interpolation and search for valleys (18 atoms, 16 bands, 358 irreducible k-points): 2 s on 4 vCPUs (AMD EPYC).", "Together these used 6.8 vCPU-hours."]}}